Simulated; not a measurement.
{"formula": "Gd2ZrO5", "space_group": "Cmcm", "property": "Mössbauer parameters", "of": {"nucleus": "155Gd"}, "method": {"name": "r²SCAN", "program": "dft", "known_error": "In our tests its isomer shifts missed 17 measured ones by 0.02 mm/s on average, of a range of 0.7."}, "notes": ["The parameters are for atoms at rest. Velocities are for the γ ray of 86.5 keV. The coupling is eQVzz, for the ground level's tabulated quadrupole moment Q of +1270 mb (Stone, IAEA, INDC(NDS)-0833, 2021).", "The isomer shift is against a source in SmPd₃, from the density at the nucleus by a straight line that is fitted to the measured shifts of 17 sites. Thirteen of those sites are in closely related silicides, and none is in an oxide. In our tests on three metals, Vzz was 0.4 to 1.6 times the measured one.", "Spin–orbit coupling is left out, which can move the gradients at and beside Gd. In our tests it moved some heavy elements' by next to nothing, and Bi's in Bi₂Se₃ by over half.", "The gradients are those of the magnetic state, whose order, uneven filling of the orbitals or slight distortion can give a site a gradient or an asymmetry that the structure's symmetry forbids.", "The remaining notes are on the crystal's structure and ground state.", "The gap in r²SCAN is typically 20 to 30% too narrow, by our tests.", "r²SCAN can choose the wrong magnetic order, or give one to a crystal that really has none."], "caution": "The crystal's structure or ground state is in some doubt; see the notes after the results.", "values": {"sites": {"Gd": {"isomer_shift_mm_per_s": 0.49, "quadrupole_coupling_mm_per_s": 5.38, "Vzz_1e21_V_per_m2": 12.2, "asymmetry": 0.67, "Vzz_axis": "at 64° to its shortest bond (to O)"}}}, "structure": {"cell": {"a": 4.135, "b": 11.406, "c": 10.972}, "sites": [["Gd", "8f", 0, 0.1397, 0.0674], ["Zr", "4c", 0, 0.8252, 0.25], ["O", "4c", 0, 0.2671, 0.25], ["O", "8f", 0, 0.049, 0.6193], ["O", "8f", 0, 0.2884, 0.5883]], "relaxed_in": "r²SCAN", "starting_structure": "a calculated one, made by putting other elements into a structure from the Materials Project or the Crystallography Open Database and relaxing it with the learned potential PET-OMat"}, "ground_state": {"method": "r²SCAN", "program": "dft", "energy_above_hull_meV_per_atom": 54, "magnetic_order": "antiferromagnetic"}, "notes_on_the_results": {"notes": ["No hyperfine field is given, since in our tests at Eu and Gd its contact part was 3 to 8 times the whole measured field.", "The remaining notes are on the crystal's structure and ground state.", "Learned potentials relaxed some other structures of this formula and put them higher, and DFT didn't calculate them, so one may still be lower."]}, "run_times": {"this_property": ["r²SCAN single point with electric field gradients (16 atoms, 180 k-points, spin-polarised): 36 s on 16 vCPUs (AMD EPYC)."]}}